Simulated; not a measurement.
{"material": "amorphous SiO₂/largely crystalline HfO₂ with an oxide layer of 75% Ge and 25% Mg", "family": "dipole layers between amorphous silica and largely crystalline hafnia", "design": {"dopant": "Mg", "codopant": "Ge", "share": 75}, "added_cations_1e14_per_cm2": {"Ge": 5.44, "Mg": 1.81}, "method": "Learned potentials made this structure. NEP89 quenched the two films, and PET-MAD relaxed them, and then, with every mass set to 25 u, melted the middle of the stack at 5000 K, held it at 3200 K for 4.5 ps, cooled it to 1400 K in 9 ps and then to 100 K, and relaxed it. r²SCAN at 500 eV (PAW, Γ point, dipole correction) then relaxed it for up to 12 steps, towards 0.12 eV/Å. Atoms tagged 0 stayed where the potentials put them, and those tagged 2 moved as one body. The undoped stacks' and crystalline oxides' values were calculated beforehand in the DFT code, with the same PAW files. A threshold shift is the vacuum step of a blank, which is the same stack with a layer of HfO₂, less this stack's.", "check_against_measurements": "This method missed its check: for six elements, differences between mean shifts were 0.32 V off, where 0.25 was allowed and predicting no change gives 0.44. That supports a large change's direction, and not its size. The other quantities are unchecked. No measured shift was compared for Ge.", "limits": "There is no silicon channel, gate metal or fixed charge, and the layer was put at the interface by hand. The potentials have no explicit long-range electrostatics. PET-MAD's energies favour large dipoles more than r²SCAN's do, so it probably exaggerates differences between layers. The slab's free faces can set its gap. The melt's height is fixed by an assumed volume for each oxide, which the added thickness mostly repeats.", "note": "This is one small glass. Its step scatters from glass to glass by 0.6 to 1.2 V, depending on the layer, so only the mean of many is a prediction. A state's shares are as the DFT code divides it among the atoms, and another division would give other shares.", "zero_of_the_shifts": "The blank only adds HfO₂ to HfO₂, which should shift nothing, yet its vacuum step lies 0.26 ± 0.05 V from that of the stack with no layer, for an unknown cause. So the zero of these shifts is unsure by about that much, and those from the blank were mostly more negative than the measured ones. This layer's mean shift is negative from the blank and positive from the stack with no layer, so the calculation doesn't show which way it moves a threshold.", "threshold_shift_of_all_cells_V": {"mean": -0.193, "standard_error": 0.07, "cells": 127, "mean_from_the_stack_with_no_layer": 0.063}, "r2SCAN": {"vacuum_step_hafnia_less_silica_eV": -2.133, "slab_gap_eV": 4.313, "highest_filled_state_shares": {"O": 0.96, "Si": 0.01, "Hf": 0.03, "Ge": 0.0, "Mg": 0.0}, "lowest_empty_state_shares": {"O": 0.61, "Si": 0.02, "Hf": 0.12, "Ge": 0.25, "Mg": 0.01}, "threshold_shift_V": 0.189, "largest_force_left_eV_per_angstrom": 0.101, "dopants": {"Ge": {"effective_coordination_number": 4.42, "oxygen_bond_angstrom": 1.791, "share_of_its_oxygens_on_Si": 0.17, "share_of_its_oxygens_on_Hf": 0.75}, "Mg": {"effective_coordination_number": 5.32, "oxygen_bond_angstrom": 2.102, "share_of_its_oxygens_on_Si": 0.0, "share_of_its_oxygens_on_Hf": 1.0}}, "Si_O_Si_bridges": 42, "oxygens_on_one_Si": 12, "O_O_bonds": 0}, "structure_from_the_learned_potentials": {"cell_angstrom": [10.5, 10.5, 29.0], "elements": "O O O O O Si Si O Si Si Si Si O O O O O O Si O O O Si O Si Si O Si Si O O O O O O Si O O O O Si O O O O Si Si Si O O O Si Si Si O O O O O O O Si O O O Si O O Si Si O O Hf Hf O Hf Hf O Hf O O O O O Hf O O O O Hf O O Hf Hf Hf Hf Hf O Hf O O Hf Hf O O O O O O O O Hf O O Hf O Hf O O O O O Hf O O Hf O O O O O Hf O O O O Hf O Hf O O O Hf O Ge Ge O O O O O Ge Ge O O O Ge O O Mg Mg O O O O Ge", "tags": "1110001010101101001111000100110001011100111010110101001111011100011100002121211222111211111221211111222121112222222222212111111221222111211212221111111111111111111111", "positions_angstrom": [[7.298, 0.486, 9.918], [0.812, 8.084, 8.962], [7.858, 7.846, 14.373], [3.056, 2.138, 5.33], [9.836, 2.84, 7.623], [6.588, 8.017, 8.58], [7.139, 6.711, 13.498], [6.633, 6.939, 7.376], [2.434, 8.238, 9.155], [5.746, 5.693, 6.888], [6.376, 3.617, 11.105], [9.728, 3.36, 6.069], [9.389, 9.558, 10.513], [0.983, 4.651, 14.31], [7.892, 8.933, 8.425], [2.599, 0.926, 11.678], [4.562, 0.267, 6.498], [6.863, 2.815, 7.563], [7.7, 6.317, 10.587], [9.247, 3.939, 13.188], [7.398, 2.603, 14.851], [6.512, 7.288, 10.026], [1.737, 2.535, 6.164], [1.404, 1.349, 7.24], [3.181, 6.99, 6.743], [0.059, 6.766, 9.575], [0.522, 5.616, 8.572], [4.098, 9.515, 7.364], [9.391, 10.094, 12.055], [3.872, 9.988, 13.764], [2.936, 9.624, 8.516], [5.341, 8.984, 8.253], [10.031, 4.957, 6.194], [10.456, 0.788, 12.073], [1.696, 6.51, 6.342], [1.132, 1.597, 11.316], [2.684, 8.162, 10.746], [9.881, 9.063, 13.193], [3.284, 7.019, 8.378], [5.412, 4.876, 8.249], [3.887, 0.686, 12.685], [0.712, 1.653, 9.732], [5.454, 4.207, 12.265], [1.871, 3.975, 6.932], [1.055, 3.078, 12.028], [6.883, 3.196, 5.968], [9.314, 8.511, 14.603], [0.299, 3.466, 13.416], [3.531, 8.483, 6.241], [3.184, 5.64, 11.235], [0.426, 2.668, 5.208], [2.146, 6.837, 11.537], [5.512, 3.273, 8.363], [0.095, 1.511, 8.196], [8.967, 6.695, 9.67], [3.663, 9.389, 17.905], [0.63, 6.519, 11.075], [10.384, 7.476, 15.183], [6.562, 4.777, 5.839], [5.273, 0.613, 11.812], [9.19, 1.52, 19.651], [8.53, 10.137, 9.24], [9.449, 0.382, 8.098], [4.343, 6.039, 6.163], [8.344, 2.953, 5.361], [6.848, 0.85, 11.458], [5.492, 2.919, 9.92], [2.32, 7.021, 13.125], [0.892, 5.282, 7.034], [4.426, 1.811, 6.121], [4.299, 2.592, 7.544], [5.72, 2.302, 5.273], [7.365, 1.808, 23.362], [0.287, 2.77, 19.697], [2.112, 0.664, 23.781], [0.48, 8.219, 19.638], [3.865, 1.815, 23.361], [5.609, 9.51, 20.166], [7.256, 8.388, 19.639], [2.11, 5.918, 23.789], [0.362, 3.068, 21.783], [9.112, 8.358, 23.731], [7.807, 6.583, 18.898], [2.135, 9.537, 20.064], [3.95, 2.981, 19.731], [5.617, 0.664, 23.785], [2.298, 1.745, 19.41], [2.097, 5.736, 16.885], [2.55, 3.195, 16.071], [7.453, 2.676, 19.549], [5.814, 8.335, 16.013], [0.36, 5.593, 21.974], [3.86, 7.068, 23.359], [2.05, 0.171, 18.146], [9.113, 9.726, 22.252], [1.624, 6.526, 14.983], [4.091, 9.31, 15.668], [5.636, 4.43, 20.121], [4.286, 5.634, 12.866], [5.506, 5.722, 17.233], [9.11, 5.916, 23.792], [0.362, 1.811, 23.362], [5.614, 9.729, 22.256], [5.544, 1.947, 19.369], [5.612, 5.92, 23.788], [3.042, 0.586, 16.223], [3.62, 5.362, 14.694], [0.438, 1.539, 17.512], [7.365, 0.343, 21.964], [5.612, 3.106, 23.736], [9.113, 3.103, 23.744], [2.112, 9.732, 22.253], [2.109, 8.359, 23.725], [0.362, 8.319, 21.772], [7.363, 7.065, 23.361], [0.362, 0.346, 21.966], [9.112, 4.475, 22.27], [7.372, 3.066, 21.783], [5.609, 8.36, 23.731], [6.065, 0.354, 15.872], [3.863, 8.32, 21.773], [2.439, 6.984, 19.434], [3.974, 4.799, 16.546], [1.86, 4.321, 20.213], [5.018, 2.806, 16.261], [0.518, 3.124, 16.256], [7.242, 2.397, 11.702], [7.367, 8.315, 21.775], [3.861, 5.592, 21.976], [7.616, 9.477, 17.966], [3.866, 0.346, 21.969], [5.612, 4.48, 22.266], [2.114, 3.105, 23.736], [2.758, 8.006, 15.626], [9.181, 4.069, 20.124], [7.736, 1.715, 17.592], [0.361, 7.067, 23.358], [0.135, 6.442, 18.826], [3.948, 8.353, 19.622], [9.111, 0.659, 23.782], [9.15, 9.076, 20.111], [7.364, 5.592, 21.975], [2.11, 4.478, 22.265], [3.864, 3.068, 21.779], [6.288, 5.569, 18.801], [6.656, 1.98, 16.277], [0.434, 9.505, 18.095], [7.317, 4.758, 10.443], [3.428, 4.377, 18.431], [3.875, 2.046, 13.688], [0.501, 4.076, 18.143], [7.114, 9.429, 16.287], [1.738, 5.454, 18.707], [7.35, 4.174, 18.24], [0.27, 2.236, 14.503], [8.782, 9.685, 15.666], [3.607, 2.004, 15.39], [5.494, 7.078, 19.503], [8.012, 6.621, 12.136], [9.268, 0.282, 18.013], [9.154, 5.19, 18.352], [5.616, 7.047, 13.117], [7.151, 5.348, 14.391], [7.848, 10.491, 12.42], [9.302, 4.271, 16.114], [8.312, 4.085, 14.665]]}, "structure_after_r2SCAN": {"cell_angstrom": [10.5, 10.5, 29.0], "elements": "O O O O O Si Si O Si Si Si Si O O O O O O Si O O O Si O Si Si O Si Si O O O O O O Si O O O O Si O O O O Si Si Si O O O Si Si Si O O O O O O O Si O O O Si O O Si Si O O Hf Hf O Hf Hf O Hf O O O O O Hf O O O O Hf O O Hf Hf Hf Hf Hf O Hf O O Hf Hf O O O O O O O O Hf O O Hf O Hf O O O O O Hf O O Hf O O O O O Hf O O O O Hf O Hf O O O Hf O Ge Ge O O O O O Ge Ge O O O Ge O O Mg Mg O O O O Ge", "tags": "1110001010101101001111000100110001011100111010110101001111011100011100002121211222111211111221211111222121112222222222212111111221222111211212221111111111111111111111", "positions_angstrom": [[7.34, 0.504, 9.923], [0.821, 8.092, 8.97], [7.944, 7.872, 14.345], [3.056, 2.138, 5.33], [9.836, 2.84, 7.623], [6.588, 8.017, 8.58], [7.199, 6.736, 13.489], [6.633, 6.939, 7.376], [2.442, 8.239, 9.15], [5.746, 5.693, 6.888], [6.433, 3.635, 11.085], [9.728, 3.36, 6.069], [9.421, 9.565, 10.502], [1.085, 4.66, 14.276], [7.892, 8.933, 8.425], [2.667, 0.952, 11.649], [4.562, 0.267, 6.498], [6.863, 2.815, 7.563], [7.729, 6.317, 10.567], [9.341, 3.981, 13.161], [7.493, 2.652, 14.818], [6.525, 7.277, 10.023], [1.737, 2.535, 6.164], [1.404, 1.349, 7.24], [3.181, 6.99, 6.743], [0.083, 6.768, 9.576], [0.522, 5.616, 8.572], [4.098, 9.515, 7.364], [9.46, 10.118, 12.035], [3.945, 10.008, 13.736], [2.936, 9.624, 8.516], [5.341, 8.984, 8.253], [10.031, 4.957, 6.194], [10.531, 0.804, 12.052], [1.696, 6.51, 6.342], [1.197, 1.615, 11.285], [2.704, 8.171, 10.74], [9.963, 9.075, 13.158], [3.284, 7.019, 8.378], [5.412, 4.876, 8.249], [3.952, 0.704, 12.652], [0.733, 1.67, 9.717], [5.54, 4.28, 12.245], [1.871, 3.975, 6.932], [1.13, 3.097, 11.991], [6.883, 3.196, 5.968], [9.406, 8.526, 14.568], [0.386, 3.488, 13.38], [3.531, 8.483, 6.241], [3.238, 5.656, 11.212], [0.426, 2.668, 5.208], [2.184, 6.835, 11.516], [5.512, 3.273, 8.363], [0.095, 1.511, 8.196], [8.993, 6.727, 9.667], [3.764, 9.363, 17.86], [0.668, 6.502, 11.068], [10.47, 7.491, 15.16], [6.562, 4.777, 5.839], [5.344, 0.633, 11.8], [9.319, 1.48, 19.611], [8.545, 10.132, 9.236], [9.449, 0.382, 8.098], [4.343, 6.039, 6.163], [8.344, 2.953, 5.361], [6.916, 0.875, 11.461], [5.52, 2.936, 9.928], [2.36, 7.028, 13.103], [0.892, 5.282, 7.034], [4.426, 1.811, 6.121], [4.299, 2.592, 7.544], [5.72, 2.302, 5.273], [7.493, 1.748, 23.325], [0.413, 2.731, 19.662], [2.24, 0.605, 23.744], [0.603, 8.18, 19.595], [3.992, 1.755, 23.325], [5.734, 9.464, 20.131], [7.379, 8.352, 19.602], [2.237, 5.858, 23.752], [0.49, 3.008, 21.746], [9.24, 8.298, 23.694], [7.925, 6.54, 18.89], [2.253, 9.498, 20.03], [4.078, 2.946, 19.69], [5.745, 0.604, 23.748], [2.423, 1.714, 19.371], [2.198, 5.706, 16.848], [2.662, 3.186, 16.007], [7.582, 2.639, 19.506], [5.91, 8.339, 15.992], [0.487, 5.534, 21.938], [3.988, 7.008, 23.322], [2.158, 0.143, 18.108], [9.24, 9.666, 22.216], [1.703, 6.529, 14.964], [4.185, 9.302, 15.631], [5.746, 4.404, 20.085], [4.346, 5.682, 12.84], [5.621, 5.699, 17.196], [9.238, 5.856, 23.755], [0.489, 1.751, 23.325], [5.741, 9.669, 22.219], [5.676, 1.91, 19.355], [5.74, 5.86, 23.752], [3.162, 0.584, 16.206], [3.713, 5.395, 14.675], [0.561, 1.507, 17.458], [7.492, 0.283, 21.927], [5.739, 3.047, 23.699], [9.241, 3.043, 23.708], [2.239, 9.672, 22.216], [2.237, 8.3, 23.688], [0.489, 8.26, 21.735], [7.49, 7.005, 23.324], [0.489, 0.286, 21.93], [9.24, 4.415, 22.233], [7.499, 3.006, 21.746], [5.736, 8.301, 23.694], [6.203, 0.364, 15.807], [3.991, 8.26, 21.736], [2.566, 6.952, 19.395], [4.09, 4.781, 16.503], [1.986, 4.29, 20.18], [5.129, 2.787, 16.248], [0.639, 3.108, 16.215], [7.294, 2.425, 11.706], [7.495, 8.255, 21.738], [3.989, 5.533, 21.939], [7.724, 9.443, 17.926], [3.993, 0.286, 21.932], [5.74, 4.421, 22.23], [2.242, 3.046, 23.7], [2.848, 8.009, 15.594], [9.306, 4.027, 20.082], [7.864, 1.691, 17.551], [0.488, 7.007, 23.322], [0.258, 6.405, 18.794], [4.07, 8.325, 19.577], [9.239, 0.6, 23.746], [9.274, 9.033, 20.078], [7.492, 5.532, 21.938], [2.237, 4.419, 22.228], [3.992, 3.008, 21.743], [6.403, 5.536, 18.758], [6.781, 1.987, 16.239], [0.556, 9.467, 18.06], [7.39, 4.75, 10.402], [3.545, 4.335, 18.386], [3.965, 2.059, 13.658], [0.618, 4.035, 18.114], [7.219, 9.426, 16.245], [1.864, 5.417, 18.667], [7.465, 4.137, 18.204], [0.346, 2.252, 14.46], [8.89, 9.697, 15.638], [3.73, 1.991, 15.36], [5.607, 7.049, 19.46], [8.043, 6.611, 12.118], [9.388, 0.248, 17.957], [9.27, 5.154, 18.307], [5.673, 7.094, 13.136], [7.242, 5.389, 14.405], [7.929, 10.531, 12.422], [9.424, 4.281, 16.081], [8.414, 4.128, 14.64]]}, "run_times": ["melt and quench of 2 cells with the learned potential PET-MAD, 64 runs (166 atoms): 1,960 to 6,501 s each on 4 vCPUs (AMD EPYC, Intel Xeon).", "r²SCAN relaxation, 128 runs (166 atoms): 92 to 930 s each on 16 vCPUs (AMD EPYC, Intel Xeon).", "HSE06 single point, 4 runs (166 atoms): 463 to 975 s each on 16 vCPUs (AMD EPYC, Intel Xeon)."]}